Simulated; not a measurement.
{"formula": "Ti3V2Zn", "space_group": "P4/mmm", "property": "orbital make-up of the electronic states", "method": {"name": "r²SCAN, with Löwdin's projections of the states", "program": "our DFT code", "known_error": "In our tests on 61 crystals, our DFT code and VASP agreed within 0.05 eV on a centre and 1 point on a share nine times in ten, but another choice of orbitals often changes a share by 10 to 60% of itself, and typically moves a centre by 0.1 eV, or by 0.3 for an early metal's d and 0.7 for a metal's p."}, "notes": ["Our DFT code projects the states on free atoms' orbitals, made orthogonal by Löwdin's method, and our own script averages over energy, so counts and shares are approximate.", "A shell's centre is the mean energy of the middle 80% of its filled states, over all its element's atoms, and its marks are the means around their 10% and 90% points. Its count includes its share of the bonds, so a formally empty shell has one too.", "In our tests against measurement (in arXiv:1505.05245 and arXiv:2007.11150), r²SCAN put the d states of Zn and Cd 1.6 to 3.2 eV too high.", "Energies are from the Fermi level, and states are counted down to −17 eV. A shell may have gaps between its marks, so its centre is a mean and needn't be a level. Weight in a distant band can pull a mark far out, and the centre too.", "Densities of states are of both spins, and are converged to about 5%, except beside narrow peaks and in dips. Those at the Fermi level are averaged over about 0.1 eV, so beside a steep edge they take in its tail.", "The rest of the states lies in shells that aren't named, such as most elements' outer s, or in no orbital, as between the atoms. Most metals' empty p shells aren't projected on, so their neighbours' counts and shares take in part of that weight.", "The remaining notes are on the crystal's structure and ground state.", "r²SCAN can give a metal moments that are too large, or that the real one lacks, and can choose the wrong order.", "r²SCAN's large moments on V made several metals' volumes over 5% too large in our tests."], "values": {"filled_shells": {"Ti 3d": {"electrons_per_atom": 3.0, "centre_eV": -1.51, "lower_mark_eV": -3.3, "upper_mark_eV": -0.4}, "V 3d": {"electrons_per_atom": 3.9, "centre_eV": -1.78, "lower_mark_eV": -2.7, "upper_mark_eV": -0.9}, "Zn 3d": {"electrons_per_atom": 9.9, "centre_eV": -7.21, "lower_mark_eV": -7.4, "upper_mark_eV": -7.0}}, "states_at_the_fermi_level_per_eV_per_atom": 0.38, "mean_states_per_eV_per_atom_in_ranges_from_the_fermi_level": {"−1.5 to 0 eV": 0.99, "−0.3 to 0 eV": 0.58, "0 to 0.3 eV": 1.04, "0 to 1.5 eV": 1.15}, "shares_at_the_fermi_level_percent": {"Ti 3d": 61, "V 3d": 21, "the rest": 18}, "states_at_the_fermi_level_per_eV_per_atom_of_its_element": {"Ti 3d": 0.46, "V 3d": 0.24, "Zn 3d": 0.006}}, "structure": {"cell": {"a": 3.171, "c": 9.484}, "sites": [["Ti", "1a", 0, 0, 0], ["Ti", "2g", 0, 0, 0.3363], ["V", "2h", 0.5, 0.5, 0.1674], ["Zn", "1d", 0.5, 0.5, 0.5]], "relaxed_in": "r²SCAN", "starting_structure": "a calculated one from the Alexandria database"}, "ground_state": {"method": "r²SCAN", "program": "our DFT code", "energy_above_hull_meV_per_atom": 0, "magnetic_order": "antiferromagnetic"}, "notes_on_the_results": {"notes": ["Within 1.5 eV of the Fermi level the density of states, per eV and atom and averaged over about 0.1 eV, is highest (1.75) at the lower end of that range. Within 1.5 eV of the Fermi level it is lowest (0.35) at −0.05 eV."]}, "run_times": {"this_property": ["Our DFT code, r²SCAN single point with density of states (12 atoms, 256 k-points, 1,575-point k-mesh for the density of states, spin-polarised): 28 s on 16 vCPUs (AMD EPYC)."]}}